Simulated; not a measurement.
{"formula": "La2ScAgO", "space_group": "P4/mmm", "property": "electric field gradients and quadrupole couplings", "method": {"name": "r²SCAN", "program": "dft", "known_error": "In our tests on 74 crystals, none a known magnet or with a U, 83 quadrupole couplings lay typically 10% from the measured ones, but small ones can be far off, and in four salts with nearly degenerate d orbitals Fe's Mössbauer splittings were mostly 1.6 to 3 times too large."}, "notes": ["The gradients are for atoms at rest. Vzz is the tensor's principal value of largest size. A coupling is the size of eQVzz/h, for the isotope's tabulated quadrupole moment Q (Stone, IAEA, INDC(NDS)-0833, 2021).", "The gradients are those of the magnetic state, whose order, uneven filling of the orbitals or slight distortion can give a site a gradient or an asymmetry that the structure's symmetry forbids. Where it makes a site's atoms differ, the largest is given. An NQR line leaves out the hyperfine field of that order, which would split it."], "caution": "Some of these results are doubtful; see the notes after them.", "structure": {"cell": {"a": 5.278, "c": 4.173}, "sites": [["La", "2e", 0, 0.5, 0.5], ["Sc", "1a", 0, 0, 0], ["Ag", "1c", 0.5, 0.5, 0], ["O", "1b", 0, 0, 0.5]], "relaxed_in": "r²SCAN", "starting_structure": "a calculated one from the Alexandria database"}, "values": {"sites": {"La": {"Vzz_1e21_V_per_m2": -3.15, "asymmetry": 0.18, "isotope": "139La", "quadrupole_coupling_size_MHz": 15.7, "highest_NQR_line_MHz": 3.35}, "Sc": {"Vzz_1e21_V_per_m2": -9.8, "asymmetry": 0.0, "Vzz_axis": "along c (towards a neighbouring O)", "isotope": "45Sc", "quadrupole_coupling_size_MHz": 52.1, "highest_NQR_line_MHz": 11.2}, "Ag": {"Vzz_1e21_V_per_m2": 6.42, "asymmetry": 0.0}, "O": {"Vzz_1e21_V_per_m2": -2.57, "asymmetry": 0.0, "isotope": "17O", "quadrupole_coupling_size_MHz": 1.59, "highest_NQR_line_MHz": 0.477}}}, "ground_state": {"method": "r²SCAN", "program": "dft", "energy_above_hull_meV_per_atom": 91, "magnetic_order": "ferromagnetic", "kind_of_order_is_decided_in_this_method": false}, "notes_on_the_results": {"notes": ["At La, Ag and O, a coarser mesh of k-points may change the gradient by up to a quarter, or by 0.04 × 10²¹ V/m² where it is small.", "The remaining notes are on the crystal's structure and ground state.", "The magnetic order is undecided, since the lowest states are too close to rank with confidence. DFT often gives a metal weak moments that the real one lacks, so this one's may not be real."]}, "run_times": {"this_property": ["r²SCAN single point with electric field gradients (5 atoms, 3,380 k-points, spin-polarised): 37 s on 16 vCPUs (AMD EPYC).", "r²SCAN single point with electric field gradients (5 atoms, 1,568 k-points, spin-polarised): 48 s on 4 vCPUs (AMD EPYC).", "Together these used 13 vCPU-minutes."]}}